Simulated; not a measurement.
{"formula": "Hf2TiN2", "space_group": "C2/m", "property": "Bader charges", "method": {"name": "r²SCAN, with Bader's analysis of the density", "program": "our DFT code", "known_error": "In our tests on over 100 crystals, our DFT code's and VASP's mean charges of an element differed by 0.01 e in the median, and by about 0.3 e at most, in perchlorates, where our DFT code's match a calculation with all the electrons."}, "notes": ["Sites are numbered by element in the order of the structure's list, and are given only where an element's atoms differ by 0.05 e or more.", "A Bader charge is not an oxidation state: in a salt it's usually smaller, and in an alloy it also counts how the atoms share the space.", "Our own script averages the atoms' charges, and gives any maximum of the density on a bond between two like atoms of a non-metal or metalloid to those atoms.", "Electrons between the atoms, as in an electride, count as an atom's unless the density has a maximum there.", "The values leave out spin–orbit coupling."], "values": {"mean_charges_e": {"Hf": 1.54, "Ti": 0.89, "N": -1.98}, "charges_of_unlike_sites_e": {"Hf1": 1.33, "Hf2": 1.74}, "mean_basin_volumes_Å3": {"Hf": 14.1, "Ti": 13.2, "N": 11.9}}, "structure": {"cell": {"a": 10.046, "b": 4.618, "c": 6.15, "beta": 114.09}, "sites": [["Hf", "4i", 0.0182, 0, 0.2659], ["Hf", "4i", 0.3258, 0, 0.8957], ["Ti", "4i", 0.3525, 0, 0.3972], ["N", "4i", 0.1696, 0, 0.0856], ["N", "4i", 0.4943, 0, 0.7496]], "relaxed_in": "r²SCAN", "starting_structure": "a calculated one from the Alexandria database"}, "ground_state": {"method": "r²SCAN", "program": "our DFT code", "energy_above_hull_meV_per_atom": 28, "magnetic_order": "none"}, "run_times": {"this_property": ["Our DFT code, r²SCAN single point with Bader charges (10 atoms, 768 k-points): 16 s on 16 vCPUs (AMD EPYC)."]}}